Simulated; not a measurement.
{"material": "amorphous Sb₁₅Si₁₅Se₇₀", "family": "infrared chalcogenide glasses", "design": {"base": "Se", "second": "Si", "second_percent": 15, "third": "Sb", "third_percent": 15, "fourth": null, "fourth_percent": 0}, "nominal_atomic_percent": {"Sb": 15.0, "Se": 70.0, "Si": 15.0}, "method": "One cell of this glass, which learned potentials quenched from the melt and DFT then relaxed. One cell's values scatter about the glass's. The melts were cooled under a load, which was chosen to bring six trial glasses near their measured densities. So fast a quench leaves more disorder than a real glass has, and the composition may really crystallise or unmix. VASP then calculated the cells in r²SCAN+rVV10 at one k-point, without spin. A cell counts as relaxed if no force is over 0.15 eV/Å. A learned potential proposes how the ions follow a strain or a field, and directions in which it slides are pinned. That can leave one cell's modulus a fifth too high. The moduli are Voigt's averages, an upper bound. Neighbours are counted within 0.4 Å of the sum of their covalent radii but not across four-membered rings, and their means are over the atoms. The mean bond length averages each kind of bond's median. The formation energy is from the elements' crystals and molecules, whose runs had their own cutoff and k-meshes, with no correction. The electrons' responses are plain r²SCAN's. The spectrum is of independent electrons on a finer mesh, with the empty bands raised by HSE06's shift. Tauc's line is fitted where α is 100,000 to 400,000 per cm. The index is at 1550 nm, from that spectrum alone. The index leaves out the defects' absorption, below the Tauc gap or under 0.25 eV in r²SCAN. A nearly gapless cell's index can be a fifth from the others'.", "check_against_measurements": {"summary": "Against measurements on chalcogenide films and glasses, this method's mean error, and its root-mean-square error in a change, were: density 3% low and 4% (32 cases, and 1 with no value); Young's modulus 14% low and 20% (32 cases); index 7% high and 11% (18 cases); dielectric constant κ 4% high and 24% (8 cases, and 2 with no value); Tauc gap 22% low and 29% (27 cases). Over amorphous materials of all sorts, they were 1% high and 2% for 50 bond lengths, and 1% high and 13% for 53 coordination numbers. Between like materials the Tauc gap did no better than predicting no change. There were too few cases to judge dielectric constant κ. No formation energy or thermal conductivity was compared.", "properties": {"density": {"bar": "met", "least_change_taken_as_resolved": "10%"}, "Young's modulus": {"bar": "missed, with an error in a change of 20%, against a bar of 13% and 44% for predicting no change", "least_change_taken_as_resolved": "22%"}, "refractive index": {"bar": "missed, with an error in a change of 11%, against a bar of 3.5% and 22% for predicting no change", "least_change_taken_as_resolved": "13%"}, "mean bond length": {"bar": "missed, with an error in a change of 2.7% among films, against a bar of 2% and 22% for predicting no change", "least_change_taken_as_resolved": "4%"}, "mean coordination number": {"bar": "missed, with an error in a change of 13% (15% among films), against a bar of 10% and 69% for predicting no change", "least_change_taken_as_resolved": "17%"}}, "failed": {"Tauc gap, between like materials": "an error in a change of 29%, against a bar of 9% and 24% for predicting no change"}}, "atoms_in_the_cell": {"Sb": 14, "Se": 68, "Si": 15}, "density_g_per_cm3": 4.234, "youngs_modulus_gpa": 16.37, "mean_coordination": 2.619, "mean_bond_length_angstrom": 2.45, "formation_energy_ev_per_atom": -0.24, "refractive_index": 2.626, "tauc_gap_ev": 1.83, "bulk_modulus_gpa": 13.268, "shear_modulus_gpa": 6.324, "hse06_gap_between_levels_at_gamma_ev": 0.269, "failures": ["It gave no response to a field. Its gap in r²SCAN is under 0.25 eV, which is too narrow for a finite field."], "structure_from_the_learned_potential": {"cubic_cell_side_angstrom": 14.313, "positions_angstrom": {"Sb": [[9.68, 4.153, 1.028], [9.432, 13.905, 9.838], [7.398, 5.598, 4.786], [14.177, 0.681, 5.069], [8.152, 7.126, 10.148], [6.593, 10.493, 9.113], [3.777, 2.542, 9.44], [14.113, 10.591, 8.96], [5.36, 2.021, 5.629], [1.38, 6.327, 0.138], [5.475, 2.436, 13.396], [0.499, 12.395, 13.851], [5.534, 13.436, 12.037], [2.72, 7.482, 3.97]], "Se": [[7.057, 5.263, 7.573], [12.462, 11.549, 13.255], [7.864, 12.388, 7.696], [9.038, 4.314, 12.788], [12.901, 9.126, 7.109], [1.681, 13.583, 7.819], [4.969, 8.088, 7.289], [8.613, 9.009, 8.426], [2.152, 9.414, 9.285], [6.537, 13.018, 0.16], [8.645, 1.798, 1.4], [1.494, 3.029, 10.681], [10.971, 11.792, 9.937], [6.742, 1.715, 8.114], [13.851, 14.168, 10.823], [0.961, 9.172, 2.959], [7.227, 8.54, 3.589], [4.673, 5.186, 4.88], [12.392, 6.054, 12.327], [12.969, 9.006, 10.696], [7.259, 12.131, 3.36], [11.858, 3.101, 10.551], [4.868, 4.261, 11.537], [6.916, 4.973, 1.97], [13.843, 2.866, 6.461], [7.147, 1.213, 11.808], [11.453, 13.656, 6.591], [9.648, 14.1, 5.081], [12.448, 4.077, 3.402], [1.223, 12.617, 11.207], [7.632, 11.449, 11.381], [2.316, 3.888, 14.262], [6.556, 9.304, 0.167], [13.396, 6.212, 3.498], [4.623, 13.206, 9.463], [10.577, 8.59, 1.827], [0.121, 0.746, 14.068], [1.488, 12.141, 5.976], [5.184, 1.635, 2.859], [1.316, 5.39, 3.222], [10.231, 6.705, 4.89], [3.614, 7.502, 0.915], [3.622, 0.741, 12.815], [10.743, 12.381, 1.955], [5.816, 8.208, 11.016], [1.621, 1.439, 3.264], [10.832, 6.382, 8.862], [3.222, 4.876, 8.283], [11.989, 3.011, 0.122], [1.471, 7.342, 6.266], [1.987, 6.601, 11.886], [10.17, 10.397, 5.146], [1.4, 9.796, 13.625], [4.016, 11.294, 12.486], [11.042, 0.957, 8.182], [6.66, 10.431, 4.852], [9.569, 10.551, 1.012], [11.787, 3.59, 5.587], [5.2, 13.732, 5.789], [12.456, 0.746, 3.083], [9.259, 8.285, 12.261], [3.394, 10.718, 5.918], [10.565, 0.308, 12.156], [0.419, 12.38, 2.162], [14.167, 5.898, 8.937], [7.901, 2.913, 4.858], [2.328, 1.455, 7.158], [3.922, 11.071, 1.973]], "Si": [[5.23, 11.179, 0.113], [6.118, 13.891, 7.858], [9.581, 8.553, 3.89], [9.521, 12.167, 3.866], [11.294, 4.037, 12.583], [12.382, 5.276, 10.188], [4.929, 5.758, 7.07], [2.816, 8.881, 7.201], [11.994, 12.999, 11.571], [0.122, 0.325, 1.965], [12.726, 7.714, 8.828], [7.278, 9.333, 12.34], [2.601, 4.449, 12.067], [7.059, 2.814, 2.673], [2.455, 9.455, 1.278]]}}, "structure_relaxed_by_dft": {"cubic_cell_side_angstrom": 14.325, "positions_angstrom": {"Sb": [[9.684, 4.223, 0.963], [9.557, 14.068, 9.81], [7.32, 5.724, 4.767], [14.11, 0.726, 5.131], [8.242, 7.149, 10.06], [6.592, 10.47, 9.108], [3.86, 2.515, 9.456], [14.183, 10.627, 8.941], [5.48, 2.06, 5.619], [1.412, 6.169, 0.197], [5.574, 2.457, 13.423], [0.43, 12.247, 13.912], [5.555, 13.431, 12.115], [2.798, 7.332, 3.996]], "Se": [[7.011, 5.326, 7.482], [12.406, 11.454, 13.252], [7.936, 12.567, 7.822], [9.017, 4.221, 12.736], [12.978, 9.222, 7.054], [1.524, 13.738, 7.917], [4.916, 8.078, 7.164], [8.662, 9.094, 8.395], [2.145, 9.352, 9.283], [6.553, 12.964, 0.218], [8.83, 1.824, 1.473], [1.554, 2.931, 10.676], [10.995, 11.892, 9.881], [6.819, 1.796, 8.143], [13.904, 14.145, 11.007], [0.993, 9.03, 2.955], [7.048, 8.836, 3.696], [4.481, 5.002, 4.907], [12.28, 6.095, 12.245], [12.905, 9.073, 10.634], [7.332, 12.407, 3.48], [11.869, 3.142, 10.453], [4.915, 4.237, 11.531], [6.946, 4.945, 1.784], [13.927, 3.038, 6.367], [7.248, 1.117, 11.925], [11.567, 13.613, 6.63], [9.809, 14.09, 5.108], [12.361, 4.188, 3.308], [1.237, 12.557, 11.324], [7.632, 11.476, 11.368], [2.394, 3.754, 14.283], [6.575, 9.229, 0.106], [13.489, 6.236, 3.245], [4.615, 13.327, 9.54], [10.275, 8.543, 1.85], [0.124, 0.601, 14.138], [1.308, 12.15, 6.141], [5.337, 1.588, 2.888], [1.349, 5.258, 3.227], [9.945, 6.75, 5.015], [3.649, 7.389, 0.884], [3.704, 0.743, 12.966], [10.75, 12.352, 1.902], [5.859, 8.273, 10.883], [1.698, 1.162, 3.388], [10.824, 6.439, 8.721], [3.238, 4.879, 8.398], [12.083, 3.096, 0.043], [1.446, 7.282, 6.242], [1.918, 6.466, 11.929], [10.173, 10.413, 5.165], [1.436, 9.739, 13.639], [4.02, 11.31, 12.53], [11.262, 1.007, 8.139], [6.616, 10.765, 4.988], [9.383, 10.591, 1.059], [11.846, 3.761, 5.556], [5.121, 13.746, 5.951], [12.504, 0.788, 3.069], [9.292, 8.315, 12.198], [3.207, 10.756, 5.913], [10.615, 0.32, 12.221], [0.349, 12.215, 2.169], [14.151, 5.963, 8.886], [7.991, 3.122, 4.801], [2.345, 1.495, 7.193], [3.954, 10.938, 2.002]], "Si": [[5.248, 11.115, 0.137], [6.133, 13.995, 7.972], [9.364, 8.623, 3.954], [9.599, 12.175, 3.848], [11.28, 4.036, 12.51], [12.34, 5.335, 10.101], [4.833, 5.737, 7.037], [2.754, 8.858, 7.171], [11.994, 12.977, 11.617], [0.149, 0.165, 2.031], [12.724, 7.792, 8.763], [7.297, 9.344, 12.296], [2.633, 4.351, 12.084], [7.16, 2.855, 2.627], [2.484, 9.324, 1.284]]}}, "run_times": ["melt and quench on a learned NEP in LAMMPS, and an anneal on PET-MAD-S 1.6, 6 runs (97 to 103 atoms): 1,085 to 1,281 s each on 4 vCPUs (AMD EPYC).", "r²SCAN+rVV10 relaxation in VASP, 6 runs (97 to 103 atoms): 387 to 2,423 s each on 16 vCPUs (AMD EPYC, Intel Xeon).", "r²SCAN response to a field in VASP, with no result, 2 runs: 55 to 101 s each on 16 vCPUs (Intel Xeon).", "r²SCAN+rVV10 elastic constants in VASP, 6 runs (97 to 103 atoms): 875 to 1,095 s each on 16 vCPUs (AMD EPYC, Intel Xeon).", "HSE06 levels in VASP, 4 runs (97 to 103 atoms): 191 to 236 s each on 16 vCPUs (AMD EPYC, Intel Xeon).", "r²SCAN optical spectrum in VASP, 4 runs (97 to 103 atoms): 455 to 944 s each on 16 vCPUs (AMD EPYC, Intel Xeon).", "r²SCAN response to a field in VASP, 2 runs (103 atoms): 1,766 to 3,184 s each on 16 vCPUs (AMD EPYC, Intel Xeon).", "r²SCAN+rVV10 force constants in VASP, 2 runs (103 atoms): 407 to 771 s each on 16 vCPUs (AMD EPYC, Intel Xeon)."]}